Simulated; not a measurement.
{"formula": "Rb2CuCl7", "space_group": "I4/mmm", "property": "band gap", "method": {"name": "HSE06, without phonons or spin–orbit coupling, but for the values that name the coupling", "program": "dft", "known_error": "In our one test on a compound with trivalent Cu, Ag or Au, the mixed-valent AgO, HSE06's gap was a few tenths of an eV narrower than the measured one, though it often overstates other metals' gaps between d levels."}, "notes": ["If this gap lies between the filled and the empty d levels of Cu, HSE06 may overstate it, since in pyrite it sets such levels over 1 eV farther apart than GW does (Zhang and Jiang, 2021, Front. Chem. 9, 747972).", "Coordinates of k are in the reciprocal axes of the conventional cell.", "The remaining notes are on the crystal's structure and ground state.", "DFT overbinds the Cl₃⁻ ion. In our test of the free ion, Cl⁻ and Cl₂ bind by 1.07 eV in CCSD(T), but by 1.50 in r²SCAN and 1.29 in HSE06. So a crystal that holds it can seem more stable than it is, by about that difference for each ion. In our tests on three salts of Br₃⁻ and I₃⁻, which are measured from the solid halogens, r²SCAN and HSE06 differed by under 0.1 eV, against 0.6 to 0.7 for those of F₃⁻."], "caution": "The crystal's structure or ground state is in some doubt; see the notes after the results.", "values": {"band_gap_eV": 1.72, "gap_type": "direct", "valence_top_at": "zone-boundary point k = (0.5, 0.5, 0.5)", "conduction_bottom_at": "zone-boundary point k = (0.5, 0.5, 0.5)", "least_direct_gap_eV": 1.72, "band_gap_with_spin_orbit_eV": 1.7}, "structure": {"cell": {"a": 7.305, "c": 10.156}, "sites": [["Rb", "4d", 0, 0.5, 0.25], ["Cu", "2a", 0, 0, 0], ["Cl", "2b", 0, 0, 0.5], ["Cl", "4e", 0, 0, 0.2756], ["Cl", "8h", 0.2109, 0.2109, 0]], "relaxed_in": "r²SCAN+rVV10", "starting_structure": "a calculated one from the Alexandria database"}, "ground_state": {"method": "r²SCAN+rVV10", "program": "dft", "energy_above_hull_meV_per_atom": 21, "band_gap_eV": 0.94, "magnetic_order": "none"}, "notes_on_the_results": {"notes": ["The valence bands are as high at a point near k = (0.4, 0.4, 0.67), to within 0.01 eV.", "The gap with spin–orbit coupling is HSE06's, less the 0.02 eV that the coupling takes from the gap in r²SCAN on this structure.", "In hindsight, the test on AgO probably shows no error of HSE06's.", "The remaining notes are on the crystal's structure and ground state.", "Another structure of this formula, one built by analogy with a form of Rb₂AgCl₇, in space group C2/m, lies 5 meV per atom below the crystal."]}, "run_times": {"this_property": ["HSE06 single point with band energies (10 atoms, 75 k-points, bands at 6 k-points): 35 s on 16 vCPUs (Intel Xeon).", "r²SCAN single point, 2 runs (10 atoms): 12 s (75 k-points) and 18 s (5×5×5 k-mesh) on 4 vCPUs (Intel Xeon).", "r²SCAN single point with band energies, 6 runs (10 atoms, 75 k-points): from 13 s (bands at 11 k-points) to 20 s (bands at 39 k-points) on 4 vCPUs (Intel Xeon), summing to 95 s.", "r²SCAN+SOC single point with band energies (10 atoms, 75 k-points, with a search for the band edges over many further k-points): 11 s on 16 vCPUs (Intel Xeon).", "Together these used 21 vCPU-minutes.", "Of these, the runs added for a study of the band edges with spin–orbit coupling (methods run: r²SCAN, r²SCAN+SOC) used 11 vCPU-minutes.", "A calculation may also rest on runs that weren't added for it."]}}